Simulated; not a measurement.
{"formula": "MoRh2B4", "space_group": "Immm", "property": "plasma frequency and Fermi velocity", "method": {"name": "r²SCAN", "program": "The DFT code and BoltzTraP2 26.3.1", "known_error": "In our tests on 28 metals, its plasma frequencies missed the measured ones by 13% in the median and were mostly too high, most of all in the magnets Fe and FeSn, at 1.7 and 2.6 times the measured."}, "notes": ["BoltzTraP2 interpolated the bands from 484 irreducible k-points. The sums over the Fermi surface are at 300 K, without spin–orbit coupling. The plasma frequency is Drude's, unscreened. All electrons are taken to have one mean free path λ, which isn't calculated. Correlations that make electrons heavier are left out."], "values": {"plasma_frequency_eV": 4.48, "rms_fermi_velocity_1e5_m_per_s": 5.32, "resistivity_times_mean_free_path_1e-16_ohm_m2": 14.0, "lowest_plasma_frequency_eV": 3.59, "highest_plasma_frequency_eV": 5.22, "resistivity_times_mean_free_path_along_best_axis_1e-16_ohm_m2": 10.7, "resistivity_times_mean_free_path_along_worst_axis_1e-16_ohm_m2": 23.2}, "structure": {"cell": {"a": 3.128, "b": 3.22, "c": 12.886}, "sites": [["Mo", "2a", 0, 0, 0], ["Rh", "4j", 0.5, 0, 0.1831], ["B", "4i", 0, 0, 0.4303], ["B", "4j", 0.5, 0, 0.3548]], "relaxed_in": "r²SCAN", "starting_structure": "a calculated one from the Alexandria database"}, "ground_state": {"method": "r²SCAN", "program": "dft", "energy_above_hull_meV_per_atom": 64, "magnetic_order": "none"}, "notes_on_the_results": {"notes": ["The plasma frequency is 5.22 eV along b, 4.49 along a and 3.59 along c, with a root mean square of 4.48. On their own k-mesh, these sums have 0.25 states per eV and atom at the Fermi level.", "The resistivity times λ is 10.7 × 10⁻¹⁶ Ω m² along b, 12.9 along a and 23.2 along c, with a harmonic mean of 14.0."]}, "run_times": {"this_property": ["r²SCAN single point with band energies, 2 runs (7 atoms, 675 k-points): 8 s (bands at 192 k-points) and 11 s (bands at 320 k-points) on 4 vCPUs (AMD EPYC).", "r²SCAN single point with band energies (7 atoms, 675 k-points, bands at 484 k-points): 5 s on 16 vCPUs (AMD EPYC).", "BoltzTraP2, band interpolation and Boltzmann transport, 2 runs (7 atoms, 3 bands): 5 s (192 irreducible k-points) and 6 s (484 irreducible k-points) on 4 vCPUs (Intel Xeon).", "Together these used 3.3 vCPU-minutes."]}}